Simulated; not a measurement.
{"material": "amorphous SiO₂/largely crystalline HfO₂ with an oxide layer of 50% Ga and 50% Sn, at 3.6×10¹⁴ cations/cm²", "family": "thinner and thicker dipole layers between amorphous silica and largely crystalline hafnia", "design": {"dopant": "Sn", "codopant": "Ga", "share": 50, "cations": 4}, "added_cations_1e14_per_cm2": {"Ga": 1.81, "Sn": 1.81}, "method": "Learned potentials made this structure. NEP89 quenched the two films, and PET-MAD relaxed them, and then, with every mass set to 25 u, melted the middle of the stack at 5000 K, held it at 3200 K for 4.5 ps, cooled it to 1400 K in 9 ps and then to 100 K, and relaxed it. r²SCAN at 500 eV (PAW, Γ point, dipole correction) then relaxed it for up to 12 steps, towards 0.12 eV/Å. Atoms tagged 0 stayed where the potentials put them, and those tagged 2 moved as one body. The undoped stacks' and crystalline oxides' values were calculated beforehand in the DFT code, with the same PAW files. A threshold shift is the vacuum step of a blank, which is the same stack with a layer of HfO₂, less this stack's. The blank's layer has as many cations as this one. What HSE06 adds to the blank is taken from a blank with eight. No cell was tested for whether bonds still join the silica to the hafnia.", "check_against_measurements": "At this dose the method failed its check. With La, Al and Y, mean shifts from the blank were 0.165 V off, where predicting no shift gives 0.166, though the three came out in the measured order. From the stack with no layer, which wasn't the check's zero, they were 0.05 V off. The measured values were interpolated or scaled from other doses, and the other elements and quantities are unchecked at this one. No measured shift was compared for Ga. No measured shift was compared for Sn.", "limits": "There is no silicon channel, gate metal or fixed charge, and the layer was put at the interface by hand. The potentials have no explicit long-range electrostatics. PET-MAD's energies favour large dipoles more than r²SCAN's do, so it probably exaggerates differences between layers. The slab's free faces can set its gap. The melt's height is fixed by an assumed volume for each oxide, which the added thickness mostly repeats.", "note": "This is one small glass. Its step scatters from glass to glass by 0.6 to 1.2 V, depending on the layer, so only the mean of many is a prediction. A state's shares are as the DFT code divides it among the atoms, and another division would give other shares.", "zero_of_the_shifts": "The blank only adds HfO₂ to HfO₂, which should shift nothing, yet its vacuum step lies 0.21 ± 0.05 V from that of the stack with no layer, for an unknown cause. So the zero of these shifts is unsure by about that much, and those from the blank were mostly more negative than the measured ones.", "threshold_shift_of_all_cells_V": {"mean": 0.028, "standard_error": 0.079, "cells": 119, "mean_from_the_stack_with_no_layer": 0.277}, "r2SCAN": {"vacuum_step_hafnia_less_silica_eV": -1.924, "slab_gap_eV": 3.185, "highest_filled_state_shares": {"O": 0.94, "Si": 0.01, "Hf": 0.04, "Ga": 0.01, "Sn": 0.0}, "lowest_empty_state_shares": {"O": 0.52, "Si": 0.01, "Hf": 0.16, "Ga": 0.02, "Sn": 0.29}, "threshold_shift_V": 0.841, "largest_force_left_eV_per_angstrom": 0.339, "dopants": {"Ga": {"effective_coordination_number": 3.67, "oxygen_bond_angstrom": 1.839, "share_of_its_oxygens_on_Si": 0.38, "share_of_its_oxygens_on_Hf": 0.62}, "Sn": {"effective_coordination_number": 5.33, "oxygen_bond_angstrom": 2.058, "share_of_its_oxygens_on_Si": 0.09, "share_of_its_oxygens_on_Hf": 1.0}}, "Si_O_Si_bridges": 43, "oxygens_on_one_Si": 10, "O_O_bonds": 0}, "structure_from_the_learned_potentials": {"cell_angstrom": [10.5, 10.5, 28.0], "elements": "O O Si Si Si Si O Si O O O Si O O O O O O O O Si Si Si Si O O O O O O O Si O O O O O O Si O Si O O O Si Si Si Si O O Si Si Si O O O Si O O O O O O Si Si Si O O O O O O Hf O O O Hf O Hf O O Hf Hf O Hf O O O O Hf O Hf Hf O O O O O O O O O O O O O O O O Hf O O Hf Hf O Hf O O O O Hf Hf Hf O Hf Hf Hf Hf O O O O O O Hf O O O O Hf Hf O O Hf O O Ga Ga O Sn O O O Sn O", "tags": "01000011111001110101001001000010001001101101101111101111101100010011000011211122222122212221112211222121211111121222211212121221121122211211212111111111111", "positions_angstrom": [[1.488, 1.186, 7.071], [3.581, 1.396, 10.093], [5.208, 3.607, 6.415], [2.001, 6.512, 8.636], [0.108, 1.765, 7.766], [2.524, 10.424, 6.845], [9.358, 4.109, 11.725], [10.031, 0.588, 13.397], [5.3, 5.217, 12.682], [3.075, 1.36, 12.831], [4.774, 2.888, 11.788], [10.142, 4.735, 8.066], [2.964, 9.984, 8.364], [9.438, 10.252, 10.319], [4.515, 9.468, 10.251], [5.793, 7.95, 18.178], [0.076, 7.246, 5.272], [7.442, 10.463, 17.234], [6.92, 10.474, 6.284], [4.856, 9.546, 12.911], [5.449, 0.636, 6.618], [6.545, 5.991, 6.557], [4.57, 6.119, 11.561], [3.738, 6.014, 6.28], [5.057, 3.62, 8.032], [6.788, 4.167, 10.21], [7.717, 6.801, 5.801], [5.443, 2.107, 5.938], [2.614, 6.814, 5.448], [1.752, 9.341, 5.914], [1.993, 7.259, 10.038], [5.653, 4.68, 9.095], [9.348, 0.839, 7.256], [1.266, 7.563, 7.64], [8.737, 7.962, 10.943], [9.539, 5.99, 7.245], [3.376, 6.123, 7.865], [2.148, 9.014, 12.066], [8.363, 3.792, 10.452], [9.103, 8.836, 6.387], [5.452, 9.053, 11.495], [0.291, 1.752, 9.373], [10.342, 3.314, 7.285], [10.315, 1.501, 11.984], [5.422, 3.66, 13.042], [9.23, 7.217, 6.201], [3.314, 2.244, 11.442], [7.994, 2.863, 14.595], [4.544, 5.34, 10.113], [9.069, 4.485, 9.2], [9.702, 1.294, 10.469], [4.172, 0.146, 9.243], [1.873, 7.496, 11.636], [6.978, 3.252, 13.363], [8.563, 7.157, 13.568], [0.374, 7.212, 12.241], [9.428, 7.98, 12.455], [7.96, 9.428, 8.481], [2.072, 3.259, 11.282], [6.888, 9.687, 11.017], [6.523, 4.466, 5.989], [3.907, 4.44, 5.852], [3.986, 0.092, 6.098], [8.175, 9.27, 10.12], [1.427, 7.761, 6.023], [8.323, 10.082, 7.054], [0.633, 5.561, 17.068], [3.077, 6.488, 12.141], [5.176, 6.732, 6.09], [1.083, 5.178, 8.676], [6.45, 5.825, 8.208], [5.37, 0.556, 8.237], [7.6, 6.725, 18.528], [4.523, 3.288, 14.398], [7.523, 4.25, 20.906], [0.65, 3.01, 16.988], [2.99, 9.813, 13.657], [9.038, 2.774, 18.387], [7.524, 8.031, 22.285], [0.529, 6.784, 20.703], [4.024, 4.256, 20.915], [5.774, 5.367, 21.189], [4.022, 8.034, 22.291], [0.952, 0.555, 14.1], [5.774, 0.123, 21.198], [0.524, 4.255, 20.915], [9.273, 1.485, 22.678], [7.052, 2.627, 15.913], [2.273, 1.49, 22.685], [4.023, 2.786, 22.309], [5.774, 1.487, 22.675], [0.496, 1.576, 18.538], [7.405, 1.636, 18.551], [2.316, 2.851, 18.939], [2.274, 9.182, 22.722], [2.274, 3.935, 22.728], [5.77, 0.399, 19.167], [4.135, 10.325, 17.387], [9.27, 3.93, 22.727], [0.526, 9.509, 20.905], [4.016, 1.537, 20.722], [5.86, 5.649, 19.128], [2.272, 6.74, 22.669], [3.453, 2.831, 16.597], [7.522, 1.532, 20.72], [9.418, 5.56, 19.017], [8.92, 1.568, 14.181], [5.667, 2.707, 18.102], [9.251, 0.373, 19.066], [0.582, 7.003, 18.542], [8.882, 4.234, 15.07], [4.012, 6.785, 20.705], [2.168, 9.515, 16.759], [0.526, 8.032, 22.29], [5.776, 9.178, 22.717], [2.274, 0.128, 21.203], [7.524, 9.505, 20.899], [0.397, 8.315, 17.011], [6.084, 5.451, 15.237], [4.022, 9.51, 20.905], [4.145, 6.715, 18.593], [0.524, 2.785, 22.31], [2.546, 2.241, 14.613], [9.275, 6.735, 22.657], [2.237, 4.254, 17.548], [9.274, 5.366, 21.189], [2.273, 5.372, 21.194], [3.912, 1.534, 18.542], [8.066, 7.72, 16.572], [5.777, 3.932, 22.728], [9.53, 9.57, 13.02], [5.505, 7.434, 11.44], [5.772, 6.738, 22.656], [0.525, 1.537, 20.723], [7.524, 2.783, 22.306], [2.274, 5.628, 19.095], [9.19, 8.063, 18.918], [9.272, 9.176, 22.715], [7.769, 5.239, 17.132], [7.85, 6.21, 15.191], [9.275, 0.122, 21.198], [1.152, 3.448, 13.943], [7.522, 6.779, 20.701], [5.363, 3.859, 16.274], [4.011, 5.29, 17.146], [2.948, 0.503, 15.415], [0.509, 3.447, 12.248], [5.79, 9.677, 17.711], [2.624, 8.535, 15.135], [9.533, 4.282, 17.183], [0.31, 0.262, 17.005], [2.608, 7.993, 18.165], [2.163, 0.35, 18.957], [9.241, 9.417, 17.423], [8.36, 2.157, 10.306]]}, "structure_after_r2SCAN": {"cell_angstrom": [10.5, 10.5, 28.0], "elements": "O O Si Si Si Si O Si O O O Si O O O O O O O O Si Si Si Si O O O O O O O Si O O O O O O Si O Si O O O Si Si Si Si O O Si Si Si O O O Si O O O O O O Si Si Si O O O O O O Hf O O O Hf O Hf O O Hf Hf O Hf O O O O Hf O Hf Hf O O O O O O O O O O O O O O O O Hf O O Hf Hf O Hf O O O O Hf Hf Hf O Hf Hf Hf Hf O O O O O O Hf O O O O Hf Hf O O Hf O O Ga Ga O Sn O O O Sn O", "tags": "01000011111001110101001001000010001001101101101111101111101100010011000011211122222122212221112211222121211111121222211212121221121122211211212111111111111", "positions_angstrom": [[1.488, 1.186, 7.071], [3.507, 1.35, 10.074], [5.208, 3.607, 6.415], [2.001, 6.512, 8.636], [0.108, 1.765, 7.766], [2.524, 10.424, 6.845], [9.304, 4.028, 11.696], [9.986, 0.454, 13.26], [5.401, 5.154, 12.632], [2.956, 1.25, 12.78], [4.663, 2.85, 11.733], [10.142, 4.735, 8.066], [2.964, 9.984, 8.364], [9.569, 10.188, 10.233], [4.636, 9.506, 10.262], [6.04, 7.666, 17.947], [0.076, 7.246, 5.272], [7.712, 10.211, 16.959], [6.92, 10.474, 6.284], [5.154, 9.52, 12.884], [5.449, 0.636, 6.618], [6.545, 5.991, 6.557], [4.665, 6.091, 11.546], [3.738, 6.014, 6.28], [5.057, 3.62, 8.032], [6.772, 4.097, 10.182], [7.717, 6.801, 5.801], [5.443, 2.107, 5.938], [2.614, 6.814, 5.448], [1.752, 9.341, 5.914], [2.108, 7.268, 10.024], [5.653, 4.68, 9.095], [9.348, 0.839, 7.256], [1.266, 7.563, 7.64], [8.903, 7.849, 10.772], [9.539, 5.99, 7.245], [3.376, 6.123, 7.865], [2.264, 8.964, 12.066], [8.34, 3.717, 10.402], [9.103, 8.836, 6.387], [5.628, 9.01, 11.423], [0.32, 1.773, 9.362], [10.342, 3.314, 7.285], [10.337, 1.426, 11.928], [5.376, 3.582, 12.964], [9.23, 7.217, 6.201], [3.215, 2.18, 11.423], [7.961, 2.614, 14.336], [4.557, 5.336, 10.106], [9.064, 4.461, 9.193], [9.734, 1.243, 10.412], [4.172, 0.146, 9.243], [1.997, 7.451, 11.621], [6.92, 3.067, 13.181], [8.655, 6.989, 13.348], [0.502, 7.09, 12.17], [9.549, 7.833, 12.298], [7.96, 9.428, 8.481], [2.01, 3.222, 11.209], [7.077, 9.605, 11.015], [6.523, 4.466, 5.989], [3.907, 4.44, 5.852], [3.986, 0.092, 6.098], [8.313, 9.2, 10.054], [1.427, 7.761, 6.023], [8.323, 10.082, 7.054], [0.859, 5.15, 16.834], [3.195, 6.467, 12.146], [5.176, 6.732, 6.09], [1.083, 5.178, 8.676], [6.45, 5.825, 8.208], [5.37, 0.556, 8.237], [7.883, 6.407, 18.282], [4.559, 3.218, 14.338], [7.788, 3.946, 20.637], [1.034, 2.601, 16.494], [3.311, 9.711, 13.547], [9.365, 2.452, 17.93], [7.789, 7.727, 22.016], [0.794, 6.48, 20.434], [4.289, 3.952, 20.646], [6.039, 5.063, 20.92], [4.287, 7.73, 22.021], [0.756, 0.625, 14.188], [6.039, -0.182, 20.928], [0.789, 3.951, 20.646], [9.538, 1.181, 22.408], [7.184, 2.412, 15.751], [2.538, 1.186, 22.416], [4.288, 2.482, 22.04], [6.039, 1.183, 22.406], [0.745, 1.234, 18.292], [7.652, 1.374, 18.268], [2.444, 2.541, 18.746], [2.539, 8.878, 22.452], [2.539, 3.63, 22.459], [6.05, 0.086, 18.88], [4.419, 10.03, 17.086], [9.535, 3.626, 22.458], [0.792, 9.205, 20.636], [4.281, 1.233, 20.453], [6.143, 5.334, 18.826], [2.537, 6.436, 22.399], [3.729, 2.473, 16.554], [7.787, 1.228, 20.451], [9.655, 5.301, 18.833], [8.707, 1.236, 13.932], [5.924, 2.448, 17.97], [9.505, 0.093, 18.823], [0.764, 6.636, 18.3], [9.0, 3.902, 14.679], [4.277, 6.481, 20.435], [2.396, 9.184, 16.559], [0.791, 7.728, 22.021], [6.041, 8.874, 22.448], [2.539, -0.176, 20.934], [7.789, 9.201, 20.63], [0.62, 7.942, 16.746], [6.268, 5.244, 15.18], [4.287, 9.205, 20.636], [4.403, 6.455, 18.342], [0.788, 2.481, 22.04], [2.208, 2.012, 14.629], [9.54, 6.431, 22.388], [2.489, 3.937, 17.378], [9.539, 5.062, 20.92], [2.538, 5.068, 20.925], [4.179, 1.223, 18.263], [8.212, 7.521, 16.323], [6.042, 3.628, 22.458], [9.668, 9.401, 12.878], [5.611, 7.395, 11.39], [6.037, 6.434, 22.386], [0.79, 1.233, 20.453], [7.789, 2.479, 22.036], [2.501, 5.342, 18.855], [9.424, 7.792, 18.66], [9.537, 8.871, 22.446], [8.278, 5.034, 16.807], [8.001, 6.008, 14.967], [9.54, -0.182, 20.929], [1.161, 3.46, 13.821], [7.787, 6.475, 20.432], [5.505, 3.603, 16.12], [4.18, 5.012, 16.939], [2.958, 0.288, 15.266], [0.475, 3.447, 12.164], [6.075, 9.376, 17.409], [2.946, 8.3, 14.915], [9.85, 3.841, 16.595], [0.541, -0.1, 16.796], [2.859, 7.688, 17.938], [2.43, 0.027, 18.661], [9.471, 9.104, 17.148], [8.371, 2.078, 10.242]]}, "run_times": ["melt and quench of 2 cells with the learned potential PET-MAD, 64 runs (155 atoms): 1,915 to 4,981 s each on 4 vCPUs (AMD EPYC, Intel Xeon).", "r²SCAN relaxation, 128 runs (155 atoms): 108 to 999 s each on 16 vCPUs (AMD EPYC, Intel Xeon).", "HSE06 single point, 4 runs (155 atoms): 549 to 798 s each on 16 vCPUs (AMD EPYC, Intel Xeon)."]}